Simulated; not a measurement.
{"formula": "Mn3SnN", "space_group": "Pm-3m", "property": "vacancy", "of": {"defect": "N vacancy", "charge": 0}, "method": {"name": "r²SCAN supercell, relaxed in a fixed cell", "program": "dft", "known_error": "In 25 pure metals the vacancy's energy was 0.3 eV from the measured one on average and up to 1.1 eV off; no alloy or metallic compound was checked, and of magnetic compounds only two oxides, whose O vacancies were 0.3 and 0.9 eV too high."}, "notes": ["It is in an antiferromagnetic supercell of 60 atoms that repeats every 10.0 Å.", "In the compound the chemical potential of N is at most its element's, and wherever it is lower, the vacancy costs less by as much.", "The values leave out spin–orbit coupling.", "The remaining notes are on the crystal's structure and ground state.", "A non-collinear magnetic order, of which none was calculated, may be lower.", "r²SCAN can give a metal moments that are too large, or that the real one lacks, and can choose the wrong order.", "r²SCAN's large moments on Mn made several metals' volumes over 5% too large in our tests."], "caution": "The crystal's structure or ground state is in some doubt; see the notes after the results.", "values": {"formation_energy_with_its_atom_put_in_its_element_eV": 1.99, "the_same_with_no_atom_moved_eV": 2.09, "element_as": "N₂ molecules", "change_of_net_moment_muB": 0.0}, "structure": {"cell": {"a": 4.087}, "sites": [["Mn", "3c", 0, 0.5, 0.5], ["Sn", "1a", 0, 0, 0], ["N", "1b", 0.5, 0.5, 0.5]], "relaxed_in": "r²SCAN", "starting_structure": "a calculated one from the Materials Project"}, "ground_state": {"method": "r²SCAN", "program": "dft", "energy_above_hull_meV_per_atom": 0, "magnetic_order": "antiferromagnetic", "kind_of_order_is_decided_in_this_method": false}, "notes_on_the_results": {"notes": ["Relaxing moves the nearest atoms: 6 Mn by 0.03 Å outwards.", "A learned potential (PET-OMat) gave DFT its first guess, and found no other low minimum by pushing the atoms around this vacancy.", "The remaining notes are on the crystal's structure and ground state.", "The magnetic order is undecided, since the lowest states are too close to rank with confidence.", "In its magnetic order, a distortion strains the crystal by up to 2.7%, which is averaged out in the structure that is given."]}, "run_times": {"this_property": ["The learned potential PET-OMat, relaxations of a supercell with a vacancy (59 atoms, 1 defect position): 55 s on 16 vCPUs (AMD EPYC).", "r²SCAN relaxation in a fixed cell, 2 runs (3×3×3 k-mesh, spin-polarised): 3.3 min (60 atoms, 4 steps) and 5.0 min (59 atoms, 5 steps) on 16 vCPUs (Intel Xeon).", "r²SCAN single point, 3 runs (spin-polarised): from 2.3 min (59 atoms, 3×3×3 k-mesh) to 13 min (59 atoms, 210 k-points) on 16 vCPUs (Intel Xeon), summing to 18 min.", "r²SCAN single point (10 atoms, 162 k-points, spin-polarised): 25 s on 4 vCPUs (Intel Xeon).", "Together these used 7.3 vCPU-hours.", "Its runs, timed or not, include those on the perfect crystal, but not any shared ones behind its element's energy."]}}